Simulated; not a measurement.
{"formula": "ZnIn2VO6", "space_group": "P1", "property": "a calculation that gave no result", "of": {"calculation": "magnetocrystalline anisotropy", "settings": {"functional": "r2SCAN", "self-consistent": false}}, "method": {"name": "magnetocrystalline anisotropy, for the crystal as relaxed in r²SCAN+U (U = 1 eV on V)", "program": "dft"}, "notes": ["The remaining notes are on the crystal's structure and ground state.", "r²SCAN+U can choose the wrong magnetic order, or give one to a crystal that really has none.", "A U can give moments to a compound with one d electron that really has none, as it does the metal SrVO₃, and VO₂, whose ions really pair."], "structure": {"cell": {"a": 5.214, "b": 5.319, "c": 5.572, "alpha": 117.06, "beta": 91.66, "gamma": 118.38}, "sites": [["Zn", "1a", 0, 0, 0], ["In", "1a", 0.2211, 0.4751, 0.6859], ["In", "1a", 0.7086, 0.4615, 0.1906], ["V", "1a", 0.51, 0.0433, 0.5572], ["O", "1a", 0.1424, 0.6129, 0.3916], ["O", "1a", 0.3074, 0.2309, 0.8511], ["O", "1a", 0.3768, 0.2051, 0.3535], ["O", "1a", 0.6232, 0.9632, 0.8582], ["O", "1a", 0.7528, 0.9523, 0.3745], ["O", "1a", 0.8749, 0.5299, 0.8453]], "relaxed_in": "r²SCAN+U (U = 1 eV on V)", "starting_structure": "a calculated one from the Alexandria database"}, "ground_state": {"method": "r²SCAN+U", "program": "dft", "energy_above_hull_meV_per_atom": 57, "magnetic_order": "ferromagnetic"}, "notes_on_the_results": {"notes": ["The anisotropy is not settled, since second variation couldn't be solved, and self-consistent runs alone aren't made for an order of so low a symmetry. The finest k-mesh has 125 points, with a smearing of 0.05 eV."]}, "run_times": {"this_calculation": ["r²SCAN single point with force-theorem magnetic anisotropy, stopped by an error (10 atoms, 100 k-points, spin-polarised): 28 s on 16 vCPUs (AMD EPYC).", "r²SCAN single point, 2 runs (10 atoms, spin-polarised): 50 s (100 k-points) and 55 s (5×5×5 k-mesh) on 4 vCPUs (AMD EPYC).", "pymatgen, Ewald sums of magnetic dipoles: 1 s on 4 vCPUs (AMD EPYC).", "Together these used 15 vCPU-minutes."]}}